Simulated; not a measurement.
{"formula": "Ti2TaZn2", "space_group": "I4/mmm", "property": "Bader charges", "method": {"name": "r²SCAN, with Bader's analysis of the density", "program": "our DFT code", "known_error": "In our tests on over 100 crystals, our DFT code's and VASP's mean charges of an element differed by 0.01 e in the median, and by about 0.3 e at most, in perchlorates, where our DFT code's match a calculation with all the electrons."}, "notes": ["A Bader charge is not an oxidation state: in a salt it's usually smaller, and in an alloy it also counts how the atoms share the space.", "Our own script averages the atoms' charges, and gives any maximum of the density on a bond between two like atoms of a non-metal or metalloid to those atoms.", "Electrons between the atoms, as in an electride, count as an atom's unless the density has a maximum there.", "The values leave out spin–orbit coupling.", "The remaining notes are on the crystal's structure and ground state.", "r²SCAN can give a metal moments that are too large, or that the real one lacks, and can choose the wrong order."], "caution": "The crystal's structure or ground state is in some doubt; see the notes after the results.", "structure": {"cell": {"a": 2.813, "c": 20.311}, "sites": [["Ti", "4e", 0, 0, 0.3886], ["Ta", "2a", 0, 0, 0], ["Zn", "4e", 0, 0, 0.2079]], "relaxed_in": "r²SCAN", "starting_structure": "a calculated one from the Alexandria database"}, "values": {"mean_charges_e": {"Ti": 0.92, "Ta": -0.8, "Zn": -0.52}, "mean_basin_volumes_Å3": {"Ti": 12.5, "Ta": 22.8, "Zn": 16.3}}, "ground_state": {"method": "r²SCAN", "program": "our DFT code", "energy_above_hull_meV_per_atom": 108, "magnetic_order": "antiferromagnetic", "kind_of_order_is_decided_in_this_method": false}, "notes_on_the_results": {"notes": ["The remaining notes are on the crystal's structure and ground state.", "The crystal's relaxation began in space group C2/c with 10 atoms in the primitive cell, and ended within 0.03 Å of the higher symmetry of space group I4/mmm.", "The magnetic order is undecided, since the lowest states are too close to rank with confidence."]}, "run_times": {"this_property": ["Our DFT code, r²SCAN single point with Bader charges (20 atoms, 280 k-points, spin-polarised): 2.9 min on 16 vCPUs (Intel Xeon)."]}}